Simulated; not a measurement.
{"formula": "Ta2O5", "space_group": "C2/m", "property": "a calculation that gave no result", "of": {"calculation": "a search for hops in a learned potential", "settings": {"ion": "O", "by": "interstitial"}}, "method": {"name": "a search for hops in a learned potential, for the crystal as relaxed in r²SCAN", "program": "UPET 0.3.1, and the DFT code"}, "notes": ["The remaining notes are on the crystal's structure and ground state.", "The gap in r²SCAN is typically 20 to 30% too narrow, by our tests."], "caution": "The crystal's structure or ground state is in some doubt; see the notes after the results.", "structure": {"cell": {"a": 12.996, "b": 3.836, "c": 3.879, "beta": 90.36}, "sites": [["Ta", "4i", 0.1459, 0, 0.0296], ["O", "2a", 0, 0, 0], ["O", "4i", 0.1491, 0, 0.5081], ["O", "4i", 0.3148, 0, 0.9983]], "relaxed_in": "r²SCAN", "starting_structure": "a calculated one from the Open Quantum Materials Database"}, "ground_state": {"method": "r²SCAN", "program": "dft", "energy_above_hull_meV_per_atom": 14, "magnetic_order": "none"}, "notes_on_the_results": {"notes": ["No barrier is given for interstitial O, since the search in the learned potential failed to reach the saddle of a hop that may decide the barrier, and a second search, in PET-OMat, gave no sound path either. So DFT had no sound path to calculate. The search ran in the learned potential PET-MAD, in a supercell of 63 atoms that repeats every 9.5 Å, with the crystal's lattice held. The interstitial and its saddles were then relaxed again in a cell of 315 atoms (16.4 Å), whose energies are given. The potential has no notion of charge. The interstitial can rest in several forms. Form A is at (0.00, 0.20, 0.00), with 2 Ta at 2.09 Å and 1 O at 1.50 Å. Form B, which is 0.53 eV higher, is a pair of O atoms 1.49 Å apart that share one O2 site. Form C, which is 0.62 eV higher, is at (0.09, 0.00, 0.49), with 2 Ta at 2.07 to 2.17 Å and 1 O at 1.49 Å. Form D, which is 1.15 eV higher, is at (0.42, 0.00, 0.03), with 2 Ta at 2.16 Å and 1 O at 1.48 Å. Form E, which is 1.28 eV higher, is a pair of O atoms 1.51 Å apart that share one O1 site. Form F is 1.57 eV higher. Energies are counted from the interstitial's lowest form. The interstitial's lowest hops are one from form B to form C, in which the interstitial only turns in place, 2 atoms moving by 0.87 and 0.80 Å, with its saddle at 0.71 eV; one from form A to form E, in which 2 atoms move together, by 1.07 and 0.75 Å, at 1.28 eV; one from form D to form D, in which 2 atoms move, but not in step, by 2.15 and 2.15 Å, at 1.50 eV; one from form D to form D, in which 2 atoms move, but not in step, by 2.16 and 2.15 Å, at 1.50 eV; one from form A to form A, in which 2 atoms move together, by 3.09 and 0.75 Å, at 1.87 eV. Of 40 candidate hops, 7 were followed to a saddle, and 1 of those proved to be several hops in a row. As the potential relaxes them, without DFT, the hops that it followed to a saddle cross the crystal along b at 1.50 eV, which is at best an upper limit. That figure doesn't count as a value. Halfway along, and roughly relaxed by the potential in the smaller cell, one hop whose saddle wasn't reached lies at 1.09 eV. The search broke down there, so that is no result. Its band had its highest image at 2.59 eV when given up, which is no result either. The search was then repeated with PET-OMat as the potential. As the potential relaxes them, without DFT, the hops that it followed to a saddle cross the crystal along b at 0.76 eV, which fails a check and may be far off. That figure doesn't count as a value. Halfway along, and roughly relaxed by the potential in the smaller cell, one hop whose saddle wasn't reached lies at 1.12 eV. The search broke down there, so that is no result. Its band had its highest image at 2.36 eV when given up, which is no result either. Every barrier, place, length and energy here, but the perfect crystal's, comes from structures that the learned potential relaxed and DFT didn't. Fixed settings of the search for hops, unless a run says otherwise: BFGS relaxes the defect's forms to 0.015 eV/Å or for 150 steps, whichever comes first. Each hop is first relaxed halfway along, in up to 5 of the roomiest ways past the atoms in between. Only hops that may bear on a barrier, and a few more, get a band, by one of those ways. Another way gets one only if its middle lies below that band's top, so a lower way can be missed. A band starts with 5 to 9 images between its ends, and has springs of 1 eV/Å² and the improved tangent. FIRE moves it to 0.3 eV/Å or for 25 steps, and then, with its top image climbing and looser limits for the others, to 0.04 eV/Å or for 80 steps. A band that passes a resting place is split there. A top image that hasn't settled is then moved on its own, by BFGS. A hop is given up if its ends relax to other places, if over 0.12 eV/Å is left on its top image, or if an atom jumps over 2.2 Å between images. In a larger cell BFGS relaxes each form and saddle to 0.01 eV/Å or for 110 steps, with a saddle kept from moving along its unstable mode, or along its band if none is found. It counts as lost there if its fastest atom's distance to one of its 4 nearest neighbours changes by over 0.3 Å. Any band still running 120 minutes into the search is stopped, and so is any relaxation at 180 minutes. Fixed settings of the denser bands in PET-MAD: up to 12 hops that still have no saddle, and may decide the easiest path or the barrier that was asked for, get such bands from two starts, and keep the lower. Those have 7 to 35 images between their ends, whatever number the run has set, and springs of 5 eV/Å². FIRE moves them whole for up to 250 steps, and only then do their top images climb, by BFGS. They are given up 220 minutes into the search, and in this potential the search's other two limits on time are 180 minutes longer than usual. Within one search, any second potential only recalculates the energies, with no atom moved, and its figures aren't given here.", "The remaining notes are on the crystal's structure and ground state.", "The crystal lies 14 meV per atom above another structure of this formula, one built by analogy with a form of Nb₂O₅, in space group C2/c."]}, "run_times": {"this_calculation": ["The learned potential PET-MAD, relaxations and nudged elastic bands for an interstitial's hops, then single points of the smaller cell in PET-OMat (64 atoms, at least 7 paths, minima and saddles relaxed again with 316 atoms): 3.8 h on 16 vCPUs (AMD EPYC).", "The learned potential PET-OMat, relaxations and nudged elastic bands for an interstitial's hops, then single points of the smaller cell in PET-MAD (64 atoms, at least 6 paths, minima and saddles relaxed again with 316 atoms): 4.0 h on 16 vCPUs (AMD EPYC).", "Together these used 125 vCPU-hours."]}}